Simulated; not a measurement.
{"material": "amorphous Hf₇₀Nb₃₀ oxide", "family": "amorphous high-κ oxides", "design": {"base": "Hf", "second": "Nb", "second_percent": 30, "third": null, "third_percent": 0, "fourth": null, "fourth_percent": 0, "nitrogen": 0}, "nominal_atomic_percent": {"Hf": 22.22, "Nb": 9.52, "O": 68.25}, "method": "One cell of this glass, which learned potentials quenched from the melt and DFT then relaxed. One cell's values scatter about the glass's. Springs kept the hot anions from pairing. So fast a quench leaves more disorder than a real glass has, and the composition may really crystallise or unmix. VASP then calculated the cells in r²SCAN+rVV10 at one k-point, without spin. A cell counts as relaxed if no force is over 0.15 eV/Å. A learned potential proposes how the ions follow a strain or a field, and directions in which it slides are pinned. That can leave one cell's modulus a fifth too high. The moduli are Voigt's averages, an upper bound. Neighbours are counted within 1.32 times the cation's usual distance to its three nearest anions, and their means are over the cations. The mean bond length averages each kind of bond's median. The formation energy is from the elements' crystals and molecules, whose runs had their own cutoff and k-meshes, with no correction. The electrons' responses are plain r²SCAN's. The spectrum is of independent electrons on a finer mesh, with the empty bands raised by HSE06's shift. Tauc's line is fitted where α is 30,000 to 200,000 per cm, and no gap is given where it ends well below the cells' lowest transitions. The index is at 633 nm, from ε∞ in a finite field, with that spectrum's dispersion.", "check_against_measurements": {"summary": "Against measurements on dense films and bulk glasses of oxides and oxynitrides, this method's mean error, and its root-mean-square error in a change, were: density 1% low and 5% (45 cases); Young's modulus 18% low and 21% (29 cases); index 1% high and 3% (34 cases); dielectric constant κ 3% low and 37% (76 cases); Tauc gap 13% low and 23% (31 cases, and 1 with no value). Over amorphous materials of all sorts, they were 1% high and 2% for 50 bond lengths, and 1% high and 13% for 53 coordination numbers. No formation energy or thermal conductivity was compared.", "properties": {"density": {"bar": "met", "least_change_taken_as_resolved": "12%"}, "Young's modulus": {"bar": "missed, with an error in a change of 21% (23% among films), against a bar of 11% and 64% for predicting no change", "least_change_taken_as_resolved": "26%"}, "refractive index": {"bar": "missed, with an error in a change of 4.1% among films, against a bar of 3.5% and 19% for predicting no change", "least_change_taken_as_resolved": "7%"}, "dielectric constant κ": {"bar": "missed, with an error in a change of 37% (45% among films), against a bar of 15% and 90% for predicting no change", "least_change_taken_as_resolved": "57%"}, "Tauc gap": {"bar": "missed, with an error in a change of 23%, against a bar of 9% and 39% for predicting no change", "least_change_taken_as_resolved": "26%"}, "mean bond length": {"bar": "missed, with an error in a change of 2.7% among films, against a bar of 2% and 22% for predicting no change", "least_change_taken_as_resolved": "4%"}, "mean coordination number": {"bar": "missed, with an error in a change of 13% (15% among films), against a bar of 10% and 69% for predicting no change", "least_change_taken_as_resolved": "17%"}}}, "atoms_in_the_cell": {"Hf": 23, "Nb": 10, "O": 71}, "density_g_per_cm3": 7.95, "youngs_modulus_gpa": 139.872, "mean_coordination": 6.455, "mean_bond_length_angstrom": 2.087, "formation_energy_ev_per_atom": -3.453, "bulk_modulus_gpa": 137.427, "shear_modulus_gpa": 52.569, "failures": [], "structure_from_the_learned_potential": {"cubic_cell_side_angstrom": 10.901, "positions_angstrom": {"Hf": [[8.856, 1.206, 3.277], [9.742, 6.287, 8.902], [2.8, 6.997, 1.515], [5.709, 6.26, 8.856], [2.033, 6.411, 8.073], [4.198, 4.182, 6.841], [8.919, 4.107, 5.468], [6.586, 3.812, 1.48], [9.481, 9.489, 10.742], [6.644, 1.53, 5.64], [9.323, 6.661, 1.75], [0.07, 8.929, 3.262], [1.301, 2.945, 6.321], [6.187, 6.197, 3.769], [0.228, 8.759, 6.799], [8.171, 9.144, 4.79], [0.693, 4.649, 0.338], [1.107, 1.454, 9.744], [5.375, 9.996, 3.677], [0.801, 1.8, 2.093], [4.18, 0.672, 0.901], [7.743, 3.782, 8.593], [4.265, 2.853, 3.846]], "Nb": [[6.204, 8.163, 1.164], [2.642, 7.637, 4.524], [9.547, 1.183, 7.275], [3.033, 9.201, 9.333], [2.435, 0.064, 4.249], [3.821, 3.959, 10.312], [4.307, 0.887, 8.406], [8.828, 1.613, 0.069], [4.884, 8.231, 6.654], [0.715, 5.19, 3.604]], "O": [[10.481, 0.231, 10.093], [1.195, 9.378, 5.074], [4.993, 2.342, 1.786], [9.828, 0.637, 1.555], [6.275, 7.915, 7.778], [0.831, 5.852, 9.591], [5.74, 9.949, 1.491], [5.669, 7.58, 10.441], [9.692, 5.526, 0.039], [8.076, 8.119, 0.812], [3.795, 7.593, 8.617], [0.191, 4.417, 5.259], [2.972, 3.693, 5.121], [7.827, 2.85, 6.777], [7.128, 0.099, 3.953], [6.136, 9.252, 5.591], [0.674, 6.296, 1.707], [10.419, 2.355, 3.458], [1.413, 8.646, 8.581], [8.854, 1.96, 8.944], [2.673, 5.99, 3.428], [0.138, 6.789, 7.357], [5.808, 4.112, 8.28], [4.149, 9.874, 7.581], [7.658, 5.817, 9.119], [5.429, 3.24, 5.555], [4.776, 7.125, 2.029], [7.682, 3.29, 10.609], [4.447, 2.093, 10.072], [2.219, 1.022, 0.618], [9.785, 5.199, 3.188], [3.735, 10.635, 2.632], [9.212, 7.872, 3.452], [3.672, 9.453, 4.821], [2.801, 8.459, 0.128], [7.959, 0.006, 10.694], [5.87, 1.079, 7.52], [10.517, 8.602, 1.292], [9.267, 4.731, 7.517], [4.854, 6.113, 6.912], [4.599, 7.174, 4.769], [9.278, 8.477, 6.216], [9.619, 10.313, 4.018], [2.544, 7.598, 6.416], [2.84, 5.208, 0.585], [3.431, 2.391, 7.63], [3.693, 5.17, 8.945], [5.429, 4.7, 0.103], [2.552, 1.852, 3.267], [10.622, 10.614, 7.401], [7.367, 5.754, 2.014], [5.399, 4.447, 3.126], [2.353, 0.191, 8.846], [1.95, 1.097, 5.682], [4.459, 10.519, 10.059], [2.114, 4.678, 7.147], [1.991, 3.319, 10.191], [7.558, 5.539, 5.014], [1.012, 10.826, 2.994], [10.2, 2.27, 5.916], [10.686, 2.681, 0.301], [2.146, 8.461, 2.811], [1.243, 3.871, 2.234], [0.674, 7.053, 4.391], [7.816, 2.134, 1.748], [9.549, 8.223, 9.267], [4.828, 0.983, 4.591], [8.22, 0.267, 6.282], [7.86, 2.677, 4.35], [0.508, 2.317, 8.065], [6.662, 8.265, 3.334]]}}, "structure_relaxed_by_dft": {"cubic_cell_side_angstrom": 10.882, "positions_angstrom": {"Hf": [[8.851, 1.209, 3.281], [9.726, 6.273, 8.892], [2.785, 6.973, 1.516], [5.687, 6.243, 8.856], [2.041, 6.397, 8.075], [4.187, 4.171, 6.828], [8.905, 4.115, 5.463], [6.577, 3.81, 1.472], [9.458, 9.476, 10.733], [6.633, 1.525, 5.628], [9.306, 6.643, 1.75], [0.07, 8.922, 3.246], [1.289, 2.956, 6.307], [6.166, 6.189, 3.757], [0.244, 8.725, 6.789], [8.162, 9.128, 4.783], [0.692, 4.628, 0.333], [1.105, 1.453, 9.721], [5.368, 9.976, 3.672], [0.81, 1.781, 2.084], [4.175, 0.664, 0.907], [7.715, 3.773, 8.572], [4.255, 2.854, 3.834]], "Nb": [[6.193, 8.156, 1.169], [2.63, 7.637, 4.522], [9.537, 1.174, 7.26], [3.025, 9.186, 9.325], [2.436, 0.063, 4.252], [3.823, 3.942, 10.289], [4.296, 0.881, 8.398], [8.803, 1.61, 0.056], [4.878, 8.217, 6.653], [0.724, 5.172, 3.593]], "O": [[10.437, 0.24, 10.053], [1.201, 9.371, 5.054], [4.997, 2.344, 1.776], [9.812, 0.616, 1.551], [6.272, 7.903, 7.77], [0.838, 5.851, 9.589], [5.725, 9.946, 1.488], [5.666, 7.57, 10.424], [9.665, 5.491, 0.041], [8.067, 8.114, 0.818], [3.802, 7.58, 8.607], [0.184, 4.428, 5.255], [2.952, 3.699, 5.1], [7.809, 2.84, 6.765], [7.121, 0.105, 3.946], [6.135, 9.238, 5.579], [0.669, 6.28, 1.706], [10.424, 2.345, 3.459], [1.405, 8.629, 8.586], [8.832, 1.962, 8.921], [2.661, 5.967, 3.429], [0.143, 6.767, 7.357], [5.774, 4.098, 8.273], [4.134, 9.853, 7.571], [7.64, 5.804, 9.088], [5.41, 3.228, 5.538], [4.761, 7.112, 2.023], [7.625, 3.262, 10.574], [4.45, 2.077, 10.071], [2.212, 1.008, 0.603], [9.762, 5.178, 3.18], [3.723, 10.611, 2.637], [9.198, 7.855, 3.437], [3.671, 9.437, 4.833], [2.801, 8.443, 0.142], [7.922, 0.011, 10.687], [5.86, 1.082, 7.51], [10.515, 8.58, 1.281], [9.256, 4.718, 7.503], [4.827, 6.106, 6.896], [4.582, 7.167, 4.751], [9.28, 8.457, 6.198], [9.61, 10.298, 4.01], [2.506, 7.601, 6.415], [2.843, 5.181, 0.591], [3.417, 2.392, 7.634], [3.682, 5.168, 8.929], [5.43, 4.712, 0.08], [2.557, 1.851, 3.244], [10.63, 10.596, 7.367], [7.343, 5.759, 2.007], [5.384, 4.445, 3.117], [2.353, 0.189, 8.817], [1.964, 1.114, 5.676], [4.452, 10.49, 10.05], [2.108, 4.667, 7.138], [1.987, 3.315, 10.149], [7.522, 5.538, 5.013], [1.02, 10.8, 2.979], [10.178, 2.27, 5.903], [10.672, 2.664, 0.286], [2.155, 8.451, 2.812], [1.249, 3.857, 2.218], [0.663, 7.047, 4.381], [7.842, 2.174, 1.757], [9.54, 8.215, 9.25], [4.813, 0.975, 4.578], [8.206, 0.254, 6.272], [7.852, 2.675, 4.354], [0.501, 2.31, 8.044], [6.652, 8.25, 3.317]]}}, "run_times": ["melt and quench on the learned potential PET-MAD-S 1.6, 6 runs (101 to 104 atoms): 3,497 to 11,283 s each on 4 vCPUs (AMD EPYC, Intel Xeon).", "r²SCAN+rVV10 relaxation in VASP, 6 runs (101 to 104 atoms): 577 to 1,253 s each on 16 vCPUs (AMD EPYC, Intel Xeon).", "r²SCAN response to a field in VASP, 4 runs (101 to 104 atoms): 1,268 to 1,672 s each on 16 vCPUs (Intel Xeon).", "r²SCAN+rVV10 force constants in VASP, 4 runs (101 to 104 atoms): 548 to 858 s each on 16 vCPUs (AMD EPYC, Intel Xeon).", "r²SCAN+rVV10 elastic constants in VASP, 6 runs (101 to 104 atoms): 1,231 to 2,307 s each on 16 vCPUs (AMD EPYC, Intel Xeon).", "HSE06 levels in VASP, 4 runs (101 to 104 atoms): 237 to 484 s each on 16 vCPUs (AMD EPYC, Intel Xeon).", "r²SCAN optical spectrum in VASP, 4 runs (101 to 104 atoms): 596 to 1,084 s each on 16 vCPUs (AMD EPYC, Intel Xeon)."]}